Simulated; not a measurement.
{"formula": "Sc7Sn3C2", "space_group": "Cmmm", "property": "electric field gradients and quadrupole couplings", "method": {"name": "r²SCAN", "program": "dft", "known_error": "In our tests on 74 crystals, 83 quadrupole couplings of various elements lay typically 10% from the measured ones, and within 25% four times in five, though small ones can be far off."}, "notes": ["The gradients are for atoms at rest. Vzz is the tensor's principal value of largest size. A coupling is the size of eQVzz/h, for the isotope's tabulated quadrupole moment Q (Stone, IAEA, INDC(NDS)-0833, 2021). A site's number counts its element's sites in the structure's order.", "Spin–orbit coupling is left out, which can move the gradients at and beside Sn. In our tests it moved some heavy elements' by next to nothing, and Bi's in Bi₂Se₃ by over half."], "caution": "Some of these results are doubtful; see the notes after them.", "values": {"sites": {"Sc1": {"Vzz_1e21_V_per_m2": -10.2, "asymmetry": 0.04, "Vzz_axis": "along b (towards a neighbouring C)", "isotope": "45Sc", "quadrupole_coupling_size_MHz": 54.4, "highest_NQR_line_MHz": 11.6}, "Sc2": {"Vzz_1e21_V_per_m2": -3.96, "asymmetry": 0.09, "Vzz_axis": "along b (towards a neighbouring C)", "isotope": "45Sc", "quadrupole_coupling_size_MHz": 21.0, "highest_NQR_line_MHz": 4.51}, "Sc3": {"Vzz_1e21_V_per_m2": -10.9, "asymmetry": 0.08, "Vzz_axis": "along a (towards a neighbouring C)", "isotope": "45Sc", "quadrupole_coupling_size_MHz": 57.8, "highest_NQR_line_MHz": 12.4}, "Sc4": {"Vzz_1e21_V_per_m2": -11.2, "asymmetry": 0.06, "Vzz_axis": "along c (towards a neighbouring C)", "isotope": "45Sc", "quadrupole_coupling_size_MHz": 59.6, "highest_NQR_line_MHz": 12.8}, "Sn1": {"Vzz_1e21_V_per_m2": 0.85, "asymmetry": 0.77}, "Sn2": {"Vzz_1e21_V_per_m2": 6.4, "asymmetry": 0.1}, "C": {"Vzz_1e21_V_per_m2": -0.46, "asymmetry": 0.43}}}, "structure": {"cell": {"a": 4.518, "b": 23.07, "c": 4.456}, "sites": [["Sc", "2a", 0, 0, 0], ["Sc", "4i", 0, 0.1977, 0], ["Sc", "4i", 0, 0.4005, 0], ["Sc", "4j", 0, 0.0969, 0.5], ["Sn", "2c", 0.5, 0, 0.5], ["Sn", "4j", 0, 0.3091, 0.5], ["C", "4i", 0, 0.0986, 0]], "relaxed_in": "r²SCAN", "starting_structure": "a calculated one from the Alexandria database"}, "ground_state": {"method": "r²SCAN", "program": "dft", "energy_above_hull_meV_per_atom": 41, "magnetic_order": "none"}, "notes_on_the_results": {"notes": ["At Sn1, Sn2 and C, a coarser mesh of k-points may change the gradient by up to a quarter, or by 0.04 × 10²¹ V/m² where it is small."]}, "run_times": {"this_property": ["r²SCAN single point with electric field gradients, 2 runs (12 atoms): 10 s (432 k-points) and 15 s (800 k-points) on 16 vCPUs (AMD EPYC)."]}}